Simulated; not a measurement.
{"formula": "La8SbAs3Te4", "space_group": "R-3m", "property": "Mössbauer parameters", "of": {"nucleus": "121Sb"}, "method": {"name": "r²SCAN+rVV10", "program": "dft", "known_error": "In our tests its isomer shifts missed 16 measured ones by 0.5 mm/s on average, and its quadrupole couplings missed 83 measured ones of various elements, three of them Sb's, by 10% in the median."}, "notes": ["The parameters are for atoms at rest. Velocities are for the γ ray of 37.13 keV. The coupling is eQVzz, for the ground level's tabulated quadrupole moment Q of −543 mb (Stone, IAEA, INDC(NDS)-0833, 2021).", "The isomer shift is against InSb, from the density at the nucleus by a straight line that is fitted to the measured shifts of 16 sites. In our tests that line put InSb itself at +0.47 mm/s, and not at zero. How well it ranks similar crystals hasn't been tested.", "Spin–orbit coupling is left out, which can move the gradients at and beside Sb and Te. In our tests it moved some heavy elements' by next to nothing, and Bi's in Bi₂Se₃ by over half."], "caution": "Some of these results are doubtful; see the notes after them.", "values": {"sites": {"Sb": {"isomer_shift_mm_per_s": 1.17, "quadrupole_coupling_mm_per_s": -0.72, "Vzz_1e21_V_per_m2": 1.65, "asymmetry": 0, "Vzz_axis": "along c"}}}, "structure": {"cell": {"a": 8.946, "c": 22.324}, "sites": [["La", "6c", 0, 0, 0.259], ["La", "18h", 0.162, 0.838, 0.5903], ["Sb", "3a", 0, 0, 0], ["As", "9e", 0.5, 0, 0], ["Te", "3b", 0, 0, 0.5], ["Te", "9d", 0.5, 0, 0.5]], "relaxed_in": "r²SCAN+rVV10", "starting_structure": "a calculated one from the Alexandria database"}, "ground_state": {"method": "r²SCAN+rVV10", "program": "dft", "energy_above_hull_meV_per_atom": 9, "magnetic_order": "none"}, "notes_on_the_results": {"notes": ["At Sb, a coarser mesh of k-points changes the quadrupole coupling by 0.04 mm/s.", "By Löwdin's projections, Sb's valence shell holds 1.49 s and 3.86 p electrons, of which the p orbital along the axis of Vzz holds 1.30 electrons, and the two across it 1.28 each on average. These counts move charge from anions to cations, so they compare only between sites with like neighbours, and to about 0.03 electron. In our tests an imbalance of under 0.2 electron followed the gradient poorly. In a few test crystals an s electron was worth about −19 mm/s of shift, and a p electron +1."]}, "run_times": {"this_property": ["r²SCAN+rVV10 single point with electric field gradients, 2 runs (16 atoms): 26 s (7×7×7 k-mesh) and 26 s (6×6×6 k-mesh) on 16 vCPUs (AMD EPYC).", "r²SCAN+rVV10 single point (16 atoms, 432 k-points): 40 s on 16 vCPUs (AMD EPYC).", "Together these used 25 vCPU-minutes."]}}